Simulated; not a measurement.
{"formula": "K6H2ClF3", "space_group": "C2/m", "property": "relaxed structure and formation energy", "method": {"name": "r²SCAN", "program": "dft", "known_error": "On oxides and halides in our tests, it missed measured formation enthalpies by 0.07 eV per atom and volumes by 1% on average. Its competing phases and elements may have used any of our builds. Put on one zero, their energies agreed within 0.13 meV per atom in nine of ten, but about one magnetic run in fifty ended in another state."}, "notes": ["A learned potential took the relaxation's first steps, and DFT finished it. No distortion of lower symmetry was looked for, except any that an order of spins or orbitals brings, so the crystal may be unstable against one.", "The hull is built from a list of measured and predicted phases of these elements, in the same method. Most of those were relaxed by a learned potential and then loosely by DFT, which in a few left the potential's cell as it was.", "A label such as K1 counts that element's sites, in the structure's order.", "The formation energy is relative to bcc K, H₂ molecules, Cl₂ molecules and F₂ molecules.", "Our list of phases has no other structure of this formula, so none was compared.", "The gap in r²SCAN is typically 20 to 30% too narrow, by our tests."], "structure": {"cell": {"a": 17.314, "b": 3.959, "c": 7.952, "beta": 103.48}, "sites": [["K", "4i", 0.1646, 0, 0.5896], ["K", "4i", 0.1768, 0, 0.0806], ["K", "4i", 0.4955, 0, 0.2786], ["H", "4i", 0.3316, 0, 0.6622], ["Cl", "2a", 0, 0, 0], ["F", "2c", 0, 0, 0.5], ["F", "4i", 0.3331, 0, 0.1712]], "relaxed_in": "r²SCAN", "before_relaxation": {"source": "a calculated one from the Alexandria database", "space_group": "C2/m", "cell": {"a": 17.578, "b": 4.007, "c": 8.081, "beta": 103.65}, "sites": [["K", "4i", 0.166, 0, 0.5874], ["K", "4i", 0.1761, 0, 0.083], ["K", "4i", 0.4961, 0, 0.2768], ["H", "4i", 0.3312, 0, 0.662], ["Cl", "2a", 0, 0, 0], ["F", "2c", 0, 0, 0.5], ["F", "4i", 0.3323, 0, 0.172]]}}, "values": {"formation_energy_eV_per_atom": -1.905, "energy_above_hull_meV_per_atom": 29, "cohesive_energy_eV_per_atom": 3.05, "band_gap_eV": 4.17, "gap_is_direct": false, "least_direct_gap_eV": 4.35, "density_g_per_cm3": 2.06, "volume_Å3_per_atom": 22.08, "magnetic_order": "none", "dimensions_of_bonding": 3, "is_polar": false, "nearest_neighbours_Å": {"K–F": 2.63, "K–H": 2.81, "K–Cl": 2.98}, "neighbours": {"K1": "3 F (2 at 2.74 and 1 at 2.77 Å) and 3 H (1 at 2.81 and 2 at 2.83 Å) [KF₃H₃ octahedron]", "K2": "3 F (1 at 2.63 and 2 at 2.79 Å), 2 H at 2.87 Å and 1 Cl at 2.98 Å [KF₃H₂Cl octahedron, uneven bonds, angles 86 to 95°]", "K3": "3 F (2 at 2.64 and 1 at 2.74 Å), 1 H at 2.92 Å and 2 Cl at 2.99 Å [KF₃HCl₂ octahedron, uneven bonds, angles 83 to 97°]", "H": "6 K at 2.81 to 2.92 Å", "Cl": "6 K (2 at 2.98 and 4 at 2.99 Å)", "F1": "6 K (4 at 2.64 and 2 at 2.77 Å)", "F2": "6 K (1 at 2.63, 3 at 2.74 and 2 at 2.79 Å)"}, "shortest_distances_of_other_pairs_Å": {"K–K": 3.49}, "lowest_mixture_of_other_formulas": [{"formula": "KF", "space_group": "Fm-3m", "share_of_atoms": 0.5, "formation_energy_eV_per_atom": -2.929, "structure_is_from": "the Materials Project"}, {"formula": "KH", "space_group": "Fm-3m", "share_of_atoms": 0.333, "formation_energy_eV_per_atom": -0.292, "structure_is_from": "the Materials Project"}, {"formula": "KCl", "space_group": "Fm-3m", "share_of_atoms": 0.167, "formation_energy_eV_per_atom": -2.238, "structure_is_from": "the Materials Project"}], "energy_above_that_mixture_meV_per_atom": 29}, "notes_on_the_results": {"notes": ["No moments survive from a start with parallel spins.", "The band gap is indirect, from a point near k = (0.25, 0.42, 0.4) to the zone-boundary point k = (1, 0, −0.5). The least direct gap lies at the zone-boundary point k = (1, 0, −0.5). Here k is in the reciprocal axes of the conventional cell."]}, "run_times": {"relaxation_and_ground_state": ["The learned potential PET-MAD, first guess at the structure, which DFT may not use (12 atoms): 19 s on 4 vCPUs (AMD EPYC).", "r²SCAN single point (12 atoms, 36 k-points, spin-polarised): 16 s on 4 vCPUs (Intel Xeon).", "r²SCAN relaxation (12 atoms, 36 k-points, 6 steps): 21 s on 4 vCPUs (Intel Xeon).", "r²SCAN relaxation (12 atoms, 160 k-points, 2 steps): 16 s on 16 vCPUs (Intel Xeon).", "r²SCAN single point with band energies (12 atoms, 36 k-points, bands at 89 k-points): 13 s on 16 vCPUs (Intel Xeon).", "r²SCAN single point with band energies, 2 runs (12 atoms, 36 k-points): 9 s (bands at 22 k-points) and 17 s (bands at 32 k-points) on 4 vCPUs.", "Together these used 13 vCPU-minutes."]}}